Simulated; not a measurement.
{"formula": "AlBS3", "space_group": "Cmc2_1", "property": "band gap under pressure", "method": {"name": "r²SCAN+rVV10, from cells of slightly less and more volume with the shape and atoms relaxed, at 0 K", "program": "dft", "known_error": "In our tests of r²SCAN on nine mostly stiff crystals without moments, the gap's dE/d ln V was on average 1.0 eV from the measured one and its dE/dP 7 meV per GPa, though a soft crystal's error per GPa can be many times that."}, "notes": ["Its molecules, chains or layers are only weakly bound to one another, so the modulus, and any slope per GPa, is rough.", "The remaining notes are on the crystal's structure and ground state.", "The gap in r²SCAN+rVV10 is typically 20 to 30% too narrow, by our tests."], "caution": "Some of these results are doubtful; see the notes after them.", "values": {"gap_slope_with_pressure_meV_per_GPa": -14.4, "gap_slope_with_log_volume_eV": 0.54, "least_direct_gap_slope_with_log_volume_eV": 0.54, "hydrostatic_bulk_modulus_GPa": 37.5}, "structure": {"cell": {"a": 3.3, "b": 18.433, "c": 5.489}, "sites": [["Al", "4a", 0, 0.1697, 0], ["B", "4a", 0, 0.3781, 0.0597], ["S", "4a", 0, 0.0739, 0.6961], ["S", "4a", 0, 0.2833, 0.2223], ["S", "4a", 0, 0.388, 0.7194]], "relaxed_in": "r²SCAN+rVV10", "starting_structure": "a calculated one from the Alexandria database"}, "ground_state": {"method": "r²SCAN+rVV10", "program": "dft", "energy_above_hull_meV_per_atom": 38, "band_gap_eV": 2.54, "magnetic_order": "none"}, "notes_on_the_results": {"notes": ["With 2% less and more volume (steps of 0.02 in ln V), and the shape and atoms relaxed, the pressure changes by +0.87 and −0.63 GPa, which is a bulk modulus of 37.5 GPa. Each 1% of volume changes a by 0.11%, b by 0.76% and c by 0.12%.", "The r²SCAN+rVV10 gap changes by −12 meV when squeezed and by +10 meV when stretched, so dE/d ln V is 0.54 eV and dE/dP is −14.4 meV per GPa.", "The gap stays direct, so the least direct gap has nearly the same slope.", "A slope of under 1 eV in the volume is within the method's error, so even its sign is unsure."]}, "run_times": {"this_property": ["r²SCAN+rVV10 relaxation in a fixed cell, 8 runs (10 atoms, 288 k-points): from 7 s (1 step) to 17 s (5 steps) on 16 vCPUs (AMD EPYC), summing to 93 s.", "r²SCAN+rVV10 single point with band energies, 3 runs (10 atoms, 60 k-points, bands at 45 k-points): 10 s each on 4 vCPUs (AMD EPYC), summing to 30 s.", "Together these used 27 vCPU-minutes."]}}